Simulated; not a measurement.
{"formula": "Sr2MnSnSe5", "space_group": "Cmc2_1", "property": "Bader charges", "method": {"name": "r²SCAN+rVV10, with Bader's analysis of the density", "program": "our DFT code", "known_error": "In our tests on over 100 crystals, our DFT code's and VASP's mean charges of an element differed by 0.01 e in the median, and by about 0.3 e at most, in perchlorates, where our DFT code's match a calculation with all the electrons."}, "notes": ["Sites are numbered by element in the order of the structure's list, and are given only where an element's atoms differ by 0.05 e or more.", "A Bader charge is not an oxidation state: in a salt it's usually smaller, and in an alloy it also counts how the atoms share the space.", "Our own script averages the atoms' charges, and gives any maximum of the density on a bond between two like atoms of a non-metal or metalloid to those atoms.", "The values leave out spin–orbit coupling.", "The remaining notes are on the crystal's structure and ground state.", "r²SCAN+rVV10 can choose the wrong magnetic order, or give one to a crystal that really has none."], "caution": "The crystal's structure or ground state is in some doubt; see the notes after the results.", "structure": {"cell": {"a": 4.113, "b": 17.933, "c": 12.961}, "sites": [["Sr", "4a", 0, 0.096, 0], ["Sr", "4a", 0, 0.1267, 0.3644], ["Mn", "4a", 0, 0.4375, 0.2294], ["Sn", "4a", 0, 0.2203, 0.6429], ["Se", "4a", 0, 0.0686, 0.619], ["Se", "4a", 0, 0.2701, 0.9977], ["Se", "4a", 0, 0.2987, 0.2863], ["Se", "4a", 0, 0.3658, 0.6744], ["Se", "4a", 0, 0.4977, 0.8952]], "relaxed_in": "r²SCAN+rVV10", "starting_structure": "a calculated one from the Alexandria database"}, "values": {"mean_charges_e": {"Sr": 1.52, "Mn": 1.09, "Sn": 1.34, "Se": -1.09}, "charges_of_unlike_sites_e": {"Se1": -1.04, "Se2": -1.02, "Se3": -0.95, "Se4": -1.14, "Se5": -1.32}, "mean_basin_volumes_Å3": {"Sr": 19.5, "Mn": 14.5, "Sn": 17.7, "Se": 33.6}}, "ground_state": {"method": "r²SCAN+rVV10", "program": "our DFT code", "energy_above_hull_meV_per_atom": 43, "magnetic_order": "antiferromagnetic"}, "notes_on_the_results": {"notes": ["The remaining notes are on the crystal's structure and ground state.", "The crystal's relaxation moved far from the starting structure.", "The ground state's band edges weren't searched for again with spin–orbit coupling, so its gap with that may be too wide.", "Calculated moments can open a gap as narrow as this crystal's in one that is really a metal, as r²SCAN's do in TaSe₂, though a real gap may also be wider."]}, "run_times": {"this_property": ["Our DFT code, r²SCAN+rVV10 single point with Bader charges (36 atoms, 48 k-points, spin-polarised): 4.1 min on 16 vCPUs (AMD EPYC)."]}}